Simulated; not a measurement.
{"formula": "SrSc2Mg9", "space_group": "R-3m", "property": "electric field gradients and quadrupole couplings", "method": {"name": "r²SCAN", "program": "dft", "known_error": "In our tests on 74 crystals, none a known magnet or with a U, 83 quadrupole couplings lay typically 10% from the measured ones, but small ones can be far off, and in four salts with nearly degenerate d orbitals Fe's Mössbauer splittings were mostly 1.6 to 3 times too large."}, "notes": ["The gradients are for atoms at rest. Vzz is the tensor's principal value of largest size. A coupling is the size of eQVzz/h, for the isotope's tabulated quadrupole moment Q (Stone, IAEA, INDC(NDS)-0833, 2021). A site's number counts its element's sites in the structure's order.", "The gradients are those of the magnetic state, whose order, uneven filling of the orbitals or slight distortion can give a site a gradient or an asymmetry that the structure's symmetry forbids. Where it makes a site's atoms differ, the largest is given. An NQR line leaves out the hyperfine field of that order, which would split it."], "caution": "Some of these results are doubtful; see the notes after them.", "values": {"sites": {"Sr": {"Vzz_1e21_V_per_m2": null}, "Sc": {"Vzz_1e21_V_per_m2": 0.98, "asymmetry": 0.0, "Vzz_axis": "along c", "isotope": "45Sc", "quadrupole_coupling_size_MHz": 5.2, "highest_NQR_line_MHz": 1.11}, "Mg1": {"Vzz_1e21_V_per_m2": 0.14, "asymmetry": 0.0, "isotope": "25Mg", "quadrupole_coupling_size_MHz": 0.674, "highest_NQR_line_MHz": 0.202}, "Mg2": {"Vzz_1e21_V_per_m2": -0.7, "asymmetry": 0.0, "isotope": "25Mg", "quadrupole_coupling_size_MHz": 3.39, "highest_NQR_line_MHz": 1.02}, "Mg3": {"Vzz_1e21_V_per_m2": 0.4, "asymmetry": 0.87, "isotope": "25Mg", "quadrupole_coupling_size_MHz": 1.91, "highest_NQR_line_MHz": 0.516}}}, "structure": {"cell": {"a": 6.004, "c": 29.301}, "sites": [["Sr", "3a", 0, 0, 0], ["Sc", "6c", 0, 0, 0.1492], ["Mg", "3b", 0, 0, 0.5], ["Mg", "6c", 0, 0, 0.3344], ["Mg", "18h", 0.1634, 0.8366, 0.2458]], "relaxed_in": "r²SCAN", "starting_structure": "a calculated one from the Alexandria database"}, "ground_state": {"method": "r²SCAN", "program": "dft", "energy_above_hull_meV_per_atom": 43, "magnetic_order": "ferromagnetic", "kind_of_order_is_decided_in_this_method": false}, "notes_on_the_results": {"notes": ["In 10²¹ V/m², Vzz comes out as +0.16 (asymmetry 0.00) at Sr. That isn't given as a value, since it changes much with the k-points.", "At Mg1, Mg2 and Mg3, a coarser mesh of k-points may change the gradient by up to a quarter, or by 0.04 × 10²¹ V/m² where it is small.", "Where the asymmetry is near 1, Vzz's sign and axis say little.", "The remaining notes are on the crystal's structure and ground state.", "The magnetic order is undecided, since the lowest states are too close to rank with confidence. DFT often gives a metal weak moments that the real one lacks, so this one's may not be real."]}, "run_times": {"this_property": ["r²SCAN single point with electric field gradients, 2 runs (12 atoms, spin-polarised): 29 s (320 k-points) and 46 s (784 k-points) on 16 vCPUs (AMD EPYC)."]}}